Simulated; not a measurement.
{"title": "A matched pair for the selective deposition of HfO₂: HfCl₄, with OctPO₃H₂ as the inhibitor, on W(110) and on SiO₂", "precursor": "HfCl₄ [hafnium tetrachloride]", "inhibitor": "OctPO₃H₂ [octylphosphonic acid]", "co-reactant": "H₂O [water]", "series": ["Selective deposition: HfCl₄ [hafnium tetrachloride], after each inhibitor, on two surfaces. The first is bare W(110), and the second is amorphous SiO₂ with 4.1 OH per nm²"], "method": "Plane-wave PAW DFT, on periodic slabs. Learned potentials quenched any glass and proposed the poses and paths, and r²SCAN+rVV10 refined the lowest, so it gives the structures, bond lengths and charges. The other functionals' energies are single points on those structures, with hybrids only where the slab has a gap. A lower pose or path may exist, and only a few sorts of first reaction were searched. On a layer those were up to three sorts at what is left of the surface, and one attack on the inhibitor.", "known_errors": "Such calculations failed our test of whether they predict a measured selectivity. A kinetic rule, which we fixed beforehand, turned their energies into a call of growth on one surface, on the other, or with no selectivity. It was right for 22 of 50 published cases (44%), where always saying “no selectivity” is right for 25. Of the 25 selective cases it got 6 and had 3 backwards, and it called 9 of the other 25 selective. Where all the functionals agreed it was right for 19 of 38. On 24 further cases it got 11, as does that same guess. This tests the slabs, the energies and that rule together, and says nothing of any one energy's accuracy. The simpler comparisons of rates that are given here weren't tested themselves, and neither they nor the methods' agreement should be read as a forecast of whether or where a film grows. Each surface is one small, ideal patch, which is taken to stay as it is. A rate is that of the most reactive site that was found, however scarce, so a face with few such sites can seem as reactive as one with many. Steps, grain boundaries, dirt, later reactions, the precursor's decomposition in the gas and the growth of nuclei are left out, so a ratio of first steps' rates isn't a film's selectivity. This method's transition states missed our check against measurements: r²SCAN+rVV10 put 18 of 19, mostly of small molecules on silicon and metals, lower against the gas than experiments do, and was off by 0.38 eV on average (76% of their mean size, or 3.7 decades in a rate at 250 °C), and rev-vdW-DF2 by 0.30 eV (59%). A second check judged r²SCAN+rVV10's mean errors by pass marks that we fixed beforehand. Its measurements are mostly of small molecules, and its desorptions mostly of weakly bound ones, near 200 K. The 55 free-energy barriers to desorption from metals were 22% off, mostly too high, which passes, but is no better than guessing one value for all (rev-vdW-DF2 was 30% off, mostly too low, and misses). Without Au and Ag r²SCAN+rVV10's error is 32%, which would miss. The 31 on bare oxides and graphite were 18% off, which passes (rev-vdW-DF2 was 29% off, and misses). The 20 prefactors of desorption were 1.5 decades off, mostly too high, which only just passes, but is no better than guessing one value for all. The 16 free-energy barriers to a first reaction on metals were 26% off, mostly too low, which misses (rev-vdW-DF2 was 26% off, mostly too low, and misses). The 14 free-energy barriers to a layer's decomposition on metals were 51% off, mostly too high, which misses, and is no better than guessing one value for all (rev-vdW-DF2 was 50% off, and misses). The worst was four times too high, in a perfect layer that left its fragments no free site, and 3 more layers gave no value. The 10 chances that a precursor reacts at a collision were 4.2 decades off, too high in 8, which misses, and is no better than guessing one value for all (rev-vdW-DF2 was 4.0 decades off, too high in 8, and misses). About half of those references are our estimates from the dose that saturates a face, whereas the calculation is for its best site. The 12 chances that H₂ or CH₄ reacts at a collision with a metal were 1.6 decades off, too high in 12, which passes (rev-vdW-DF2 was 1.0 decades off, too high in 10, and passes). The 43 full layers' densities were 27% off, which misses. On metals the outcome was right for 42 of 43 molecules that react on heating, and 18 of 27 that leave whole, which misses. Another 5 of its slowest cases hadn't ended. No rate was checked for a precursor of Mo, Ru or Hf, on a native oxide, or for any precursor on a layer. The SiO₂ slab isn't in its lowest form. The values here count from the slab as it was prepared, unless they say otherwise.", "definitions": "Energies are electronic ones, in eV, with no zero-point term. A binding energy, a top and a reaction energy count from the surface and the molecule apart, and are negative where they lie lower. A reaction's top is its highest saddle, or what stands in for one, and its products may lie higher still. Its barrier is that top above the whole molecule's bound state, as it's given. No barrier was searched between that state and the gas or a path's start, so the desorption barrier is taken as the binding's size. A reaction's values are those of the site where its path was followed, and its product may lie lower at another. A table of the fastest reaction's rates takes each method's own fastest at each temperature. But on a layer each reaction's way in from the gas was followed too, and gives the top where it's the harder step. A layer's loss counts from the intact layer, with any co-reactant apart. It's that of one of the better-held molecules, so a weaker one may go sooner, and the last ones later. A method that has no value for it is given r²SCAN+rVV10's in the fates. Those and the uptakes are a freshly dosed layer's, before any co-reactant. A star marks what is bound to the surface, and ·H a molecule or ligand that has taken up a hydrogen.", "rates": {"about": "Rates are by transition-state theory, from each named method's energies on r²SCAN+rVV10's structures, with a value for each temperature. The spread is the range of the methods' logarithms. rev-vdW-DF2 and optB88-vdW are close kin, so their agreement shows little. Gases are ideal, with their translation, rigid rotation, symmetry number and spin. Calculated vibrations are r²SCAN+rVV10's harmonic ones, of the whole molecule and of the surface's light atoms that it engages. A small imaginary one counts as real, and any under 50 cm⁻¹ is raised to that. Vibrations from the clean face are r²SCAN+rVV10's harmonic ones for the same sort of state without the inhibitor, so they leave out any entropy that crowding takes. Estimated vibrations come from a rule of ours, which turns a gas's rigid motions into soft vibrations and is fitted to calculated ones, so their prefactors are only typical ones. On 919 calculated states, most of them outside that fit, it misses the free energy's thermal part by 12% on average (about 13-fold in a rate at 280 °C), and by far more with bulky ligands, so it's shifted to match a like calculated state where there is one. Every site is taken to cover 0.2 nm², to match the calculated one, to ignore its neighbours and to trap each molecule that strikes it while it's empty. Desorption follows from that by detailed balance. “At once” marks a constant over kT/h, about 10¹³ s⁻¹, where this theory fails and no spread is given. A reaction's rate is how fast an unreacted site is converted for good, if that were its only reaction. A product can fall back until its by-product leaves, or until a further step uses it up, which is assumed to take a second. Only the time that a site spends unreacted is counted, so a rate can exceed that step's. A layer's group that leaves as a molecule counts as lost only once it's in the gas. An H atom that splits off an arriving molecule on a metal is assumed not to return. The rate includes the wait for a molecule, so it can't exceed the collisions, and methods that all reach that limit may still differ on the barrier. Tunnelling, other conformers and a weakly bound molecule's free gliding are left out, so the spread isn't the whole error. These are single steps on an ideal face, and not rates of growth.", "celsius": [150, 250, 350], "pressures_Pa": {"precursor": 10, "inhibitor": 100, "co-reactant": 100}}, "surfaces": {"W(110)": {"is": "bare W(110)", "work_function_eV": {"r²SCAN+rVV10": 4.99}}, "SiO₂": {"is": "amorphous SiO₂ with 4.1 OH per nm²", "note": "This is one patch of 1.5 nm² of one glass, whose sites differ from each other and from other patches'. It has strained small rings, and hollows about 5 Å deep.", "slab's_band_edges_from_the_vacuum_eV": {"r²SCAN+rVV10": {"highest_filled": -8.15, "lowest_empty": -1.93}, "HSE06-D3(BJ)": {"highest_filled": -9.09, "lowest_empty": -1.75}}}}, "precursor_on_the_clean_surfaces": {"W(110)": {"cell": "1.13 nm², 64 atoms before the gas, 3×3 k-points and 510 eV", "whole_molecule": {"held_by": "4 bonds between its Hf and the face's W and 3 bonds between its Cl and the face's W", "shortest_distances_Å": {"its Hf to the face's W": 2.76, "its Cl to the face's W": 2.51}, "its_most_stretched_bond": "Hf–Cl, by 10%", "bader_charge_of_the_bound_molecule_e": -0.65, "binding_energy_eV": {"r²SCAN+rVV10": -3.09, "rev-vdW-DF2": -2.74, "optB88-vdW": -2.7, "spread": "0.39 eV (13%)"}, "vibrations": "calculated", "desorption": {"log10_prefactor_per_second_at_250_C": 17.4, "log10_rate_constant_per_second": {"r²SCAN+rVV10": [-18.1, -11.3, -6.7], "rev-vdW-DF2": [-14.0, -8.0, -3.9], "optB88-vdW": [-13.5, -7.6, -3.6], "spread": [4.6, 3.7, 3.1]}}}, "fastest_reaction_by_r²SCAN+rVV10_at_250_C": {"equation": "HfCl₄ → HfCl₃* + Cl*", "doubts": ["Some of these results are doubtful; see the notes after them."], "sort": "scission of its Hf–Cl bond", "lengths_at_its_top_Å": {"Hf–Cl, parting": 3.27}, "bader_charge_of_the_gas's_atoms_at_its_end_e": -1.16, "reaction_energy_eV": {"rev-vdW-DF2": -2.66, "optB88-vdW": -2.48}, "vibrations": "calculated", "log10_prefactor_per_second_at_250_C": 12.2, "notes_on_the_results": {"doubts": ["By r²SCAN+rVV10 at 250 °C its product mostly falls back, so its rate rests on the assumed further step, and would be higher if that is quicker, as when its parts move apart on the metal or one of them desorbs."]}}}, "SiO₂": {"cell": "1.45 nm², 101 atoms before the gas, 1×1 k-points and 540 eV", "whole_molecule": {"held_by": "2 bonds between its Hf and the face's O and 2 hydrogen bonds between its Cl and the face's H", "shortest_distances_Å": {"its Hf to the face's O": 2.32, "its Cl to the face's H": 2.36}, "its_most_stretched_bond": "Hf–Cl, by 6%", "bader_charge_of_the_bound_molecule_e": -0.04, "binding_energy_eV": {"r²SCAN+rVV10": -1.32, "rev-vdW-DF2": -1.03, "optB88-vdW": -1.28, "HSE06-D3(BJ)": -1.36, "ωB97M-V": -1.44, "spread": "0.41 eV (31%)"}, "vibrations": "calculated", "desorption": {"log10_prefactor_per_second_at_250_C": 17.4, "log10_rate_constant_per_second": {"r²SCAN+rVV10": [3.0, 5.7, 7.6], "rev-vdW-DF2": [6.4, 8.5, 9.9], "optB88-vdW": [3.5, 6.2, 8.0], "HSE06-D3(BJ)": [2.5, 5.4, 7.3], "ωB97M-V": [1.6, 4.6, 6.7], "spread": [4.8, 3.9]}}}, "fastest_reaction_by_r²SCAN+rVV10_at_250_C": {"equation": "O–H* + HfCl₄ → O–HfCl₃* + HCl", "sort": "exchange of its Cl with the face's O–H", "lengths_at_its_top_Å": {"O–H, parting": 1.39, "H–Cl, forming": 1.43, "Hf–O, forming": 2.1}, "reaction_energy_with_the_by_product_in_the_gas_eV": {"r²SCAN+rVV10": -0.56, "rev-vdW-DF2": -0.43, "optB88-vdW": -0.59, "HSE06-D3(BJ)": -0.66, "ωB97M-V": -0.67, "spread": "0.24 eV (43%)"}, "desorption_barrier_of_the_by_product_eV": {"r²SCAN+rVV10": 0.5, "rev-vdW-DF2": 0.4, "optB88-vdW": 0.49, "HSE06-D3(BJ)": 0.43, "ωB97M-V": 0.49, "spread": "0.10 eV (20%)"}, "vibrations": "calculated", "log10_prefactor_per_second_at_250_C": 12.5}}}, "inhibitor_on_the_clean_surfaces": {"W(110)": {"cell": "1.48 nm², 84 atoms before the gas, 3×3 k-points and 540 eV", "doubts": ["Some of these results are doubtful; see the notes after them."], "whole_molecule": {"held_by": "1 bond between its O and the face's W", "shortest_distances_Å": {"its O to the face's W": 2.09}, "its_most_stretched_bond": "O–H, by 4%", "bader_charge_of_the_bound_molecule_e": -0.16, "binding_energy_eV": {"r²SCAN+rVV10": -2.48, "rev-vdW-DF2": -2.14, "optB88-vdW": -2.31, "spread": "0.34 eV (14%)"}, "vibrations": "calculated", "desorption": {"log10_prefactor_per_second_at_250_C": 20.9, "log10_rate_constant_per_second": {"r²SCAN+rVV10": [-8.7, -3.0, 0.8], "rev-vdW-DF2": [-4.6, 0.3, 3.6], "optB88-vdW": [-6.7, 2.2]}}}, "fastest_reaction_by_r²SCAN+rVV10_at_250_C": {"equation": "OctPO₃H₂ → C₈H₁₈O₃P* + H*, by O–H scission", "doubts": ["Some of these results are doubtful; see the notes after them."], "sort": "scission of its O–H bond", "lengths_at_its_top_Å": {"O–H, parting": 1.14}, "bader_charge_of_the_gas's_atoms_at_its_end_e": -1.3, "reaction_energy_eV": {"r²SCAN+rVV10": -4.16, "rev-vdW-DF2": -3.67, "optB88-vdW": -3.84, "spread": "0.49 eV (12%)"}, "vibrations": "calculated", "log10_prefactor_per_second_at_250_C": 13.3, "notes_on_the_results": {"doubts": ["On its path the molecule comes near its periodic image, so the values include that contact."]}}, "other_reactions": [{"equation": "OctPO₃H₂ → C₈H₁₈O₃P* + H*, by C–H scission", "doubts": ["Some of these results are doubtful; see the notes after them."], "r²SCAN+rVV10": {"reaction_energy_eV": -2.96}, "notes_on_the_results": {"doubts": ["On its path the molecule comes near its periodic image, so the values include that contact.", "Its reaction energy is that of a lower form of the product, to which no way was calculated."]}}], "notes_on_the_results": {"doubts": ["The bound molecule comes within 2.0 Å of its periodic image, so its energy includes that contact."]}}, "SiO₂": {"cell": "2.90 nm², 202 atoms before the gas, 1×1 k-points and 540 eV", "whole_molecule": {"held_by": "2 hydrogen bonds between its O and the face's H and 2 hydrogen bonds between its H and the face's O", "shortest_distances_Å": {"its O to the face's H": 1.68, "its H to the face's O": 1.87}, "bader_charge_of_the_bound_molecule_e": 0.05, "binding_energy_eV": {"r²SCAN+rVV10": -1.79, "rev-vdW-DF2": -1.69, "optB88-vdW": -2.03, "HSE06-D3(BJ)": -1.92, "ωB97M-V": -1.79, "spread": "0.34 eV (19%)"}, "vibrations": "calculated", "desorption": {"log10_prefactor_per_second_at_250_C": 21.3, "log10_rate_constant_per_second": {"r²SCAN+rVV10": [0.9, 4.8, 7.4], "rev-vdW-DF2": [2.1, 5.8, 8.3], "optB88-vdW": [-1.9, 2.5, 5.5], "HSE06-D3(BJ)": [-0.6, 3.6, 6.4], "ωB97M-V": [1.0, 4.9, 7.5], "spread": [4.0, 3.3, 2.8]}}}, "fastest_reaction_by_r²SCAN+rVV10_at_250_C": {"equation": "OH* + OctPO₃H₂ → C₈H₁₈O₃P* + H₂O", "sort": "condensation of its O–H with the face's O–H group", "lengths_at_its_top_Å": {"O–H, parting": 1.23, "Si–O, parting": 1.77, "H–O, forming": 1.17, "Si–O, forming": 1.81}, "reaction_energy_with_the_by_product_in_the_gas_eV": {"r²SCAN+rVV10": -1.22, "rev-vdW-DF2": -1.11, "optB88-vdW": -1.35, "HSE06-D3(BJ)": -1.31, "ωB97M-V": -1.23, "spread": "0.24 eV (20%)"}, "desorption_barrier_of_the_by_product_eV": {"r²SCAN+rVV10": 0.29, "rev-vdW-DF2": 0.12, "optB88-vdW": 0.2, "HSE06-D3(BJ)": 0.09, "ωB97M-V": 0.27, "spread": "0.20 eV (69%)"}, "vibrations": "calculated and estimated", "log10_prefactor_per_second_at_250_C": 11.8}, "other_reactions": [{"equation": "OctPO₃H₂ → C₈H₁₈O₃P* + H*, by O–H scission, opening one of the face's Si–O bonds", "r²SCAN+rVV10": {"reaction_energy_eV": -1.97}, "notes_on_the_results": {"doubts": ["At 250 °C its product mostly falls back.", "A path with a saddle 0.17 eV lower was passed over, for its poorer product or its other stages."]}}]}}, "inhibitor_layers": {"W(110)": {"form": "a layer of PC₈H₁₈O₃ from OctPO₃H₂, held by O–W bonds (OctPO₃H₂ → PC₈H₁₈O₃* + ½ H₂)", "doubts": ["Some of these results are doubtful; see the notes after them."], "molecules_in_the_cell": 8, "molecules_per_nm2": 5.4, "height_Å": 14.0, "bonds_to_the_face": {"O–W": {"for_each_molecule": 2.5, "mean_Å": 2.21}}, "share_of_the_face_hidden_from_above": 1.0, "widest_opening_from_above_Å": 0.2, "widest_opening_with_one_missing_Å": 0.0, "energy_of_adding_the_first_eV": {"r²SCAN+rVV10": -3.37, "rev-vdW-DF2": -2.99, "optB88-vdW": -3.21, "spread": "0.38 eV (11%)"}, "loss_by_heat": {"equation": "C₈H₁₈O₃P* → C₈H₁₈O₂P* + O*", "doubts": ["An acid's layer on a metal may also decompose by C–H scission, which wasn't searched, and so may go far sooner than this.", "Some of these results are doubtful; see the notes after them."], "reaction_energy_eV": {"r²SCAN+rVV10": -0.28, "rev-vdW-DF2": -0.26, "optB88-vdW": -0.18, "spread": "0.10 eV (36%)"}, "vibrations": "estimated", "log10_rate_of_crossing_its_top_per_molecule_per_second": {"r²SCAN+rVV10": [1.9, 4.1, 5.6], "rev-vdW-DF2": [2.5, 4.6, 6.0], "optB88-vdW": [1.3, 3.6, 5.2], "spread": [1.2, 1.0, 0.8]}, "notes_on_the_results": {"doubts": ["By r²SCAN+rVV10 at 250 °C its product mostly falls back, so its rate of crossing is an upper limit on its decomposing by this path.", "Its top has no imaginary vibration among the atoms that were moved, so it's very flat, or needs more of the face to move.", "One of its bonds parts where no saddle was located, so its saddle is that of another stage.", "In C₈H₁₈O₃P* → C₈H₁₈O₂P* + O* nothing was followed to the gas. Its products lie where the path ended, which may be far above their lowest places. So the molecule may decompose nearly as fast as it crosses that top."]}}, "loss_by_H₂O": {"equation": "C₈H₁₈O₃P* + H₂O → OctPO₃H₂ + OH* (one of its paths)", "doubts": ["Some of these results are doubtful; see the notes after them."], "note": "In r²SCAN+rVV10 its top is crossed far faster than this, and the rate is set by the escape of what leaves.", "reaction_energy_with_the_by_product_adsorbed_eV": {"r²SCAN+rVV10": -0.08, "rev-vdW-DF2": -0.01, "optB88-vdW": -0.05, "spread": "0.07 eV"}, "reaction_energy_with_the_by_product_in_the_gas_eV": {"r²SCAN+rVV10": 2.04, "rev-vdW-DF2": 1.77, "optB88-vdW": 2.22, "spread": "0.45 eV (22%)"}, "vibrations": "calculated", "log10_rate_per_molecule_per_second": {"r²SCAN+rVV10": [-11.7, -7.0, -3.9], "rev-vdW-DF2": [-8.5, -4.5, -1.8], "optB88-vdW": [-13.8, -8.8, -5.3], "spread": [5.3, 4.3, 3.5]}, "notes_on_the_results": {"doubts": ["The layer is crowded, in that its weakest molecule gains 0.8 eV less than a lone one in r²SCAN+rVV10. Any one molecule's loss can relieve that, so a fast loss may only thin the layer."]}}, "notes_on_the_results": {"doubts": ["The program warned of the cell with 8 molecules (density in vacuum).", "The program warned of the cell with 9 molecules (density in vacuum)."]}}, "SiO₂": {"form": "a layer of PC₈H₁₈O₃ from OctPO₃H₂, held by O–Si bonds, in place of some of the face's OH (OctPO₃H₂ + OH* → PC₈H₁₈O₃* + H₂O)", "molecules_in_the_cell": 6, "molecules_per_nm2": 4.1, "height_Å": 9.7, "bonds_to_the_face": {"O–Si": {"for_each_molecule": 1.2, "mean_Å": 1.67}}, "share_of_the_face_hidden_from_above": 1.0, "widest_opening_from_above_Å": 0.2, "widest_opening_with_one_missing_Å": 0.7, "energy_of_adding_the_first_eV": {"r²SCAN+rVV10": -1.18, "rev-vdW-DF2": -1.12, "optB88-vdW": -1.49, "HSE06-D3(BJ)": -1.34, "ωB97M-V": -1.28, "spread": "0.37 eV (31%)"}, "loss_by_H₂O": {"equation": "C₈H₁₈O₃P* + H₂O → OctPO₃H₂ + OH*", "doubts": ["Some of these results are doubtful; see the notes after them."], "note": "In r²SCAN+rVV10 its top is crossed far faster than this, and the rate is set by the escape of what leaves.", "reaction_energy_with_the_by_product_adsorbed_eV": {"r²SCAN+rVV10": -0.43, "rev-vdW-DF2": -0.47, "optB88-vdW": -0.52, "HSE06-D3(BJ)": -0.36, "ωB97M-V": -0.44, "spread": "0.16 eV (37%)"}, "reaction_energy_with_the_by_product_in_the_gas_eV": {"r²SCAN+rVV10": 1.07, "rev-vdW-DF2": 0.78, "optB88-vdW": 1.18, "HSE06-D3(BJ)": 1.04, "ωB97M-V": 1.2, "spread": "0.42 eV (39%)"}, "vibrations": "calculated", "log10_rate_per_molecule_per_second": {"r²SCAN+rVV10": [-1.0, 1.6], "rev-vdW-DF2": [2.5, 4.0, 4.0], "optB88-vdW": [-2.2, 0.5], "HSE06-D3(BJ)": [-0.6, 1.8], "ωB97M-V": [-2.5, 0.3, 2.2]}, "notes_on_the_results": {"doubts": ["One of its bonds parts where no saddle was located, so its saddle is that of another stage.", "The layer is crowded, in that its weakest molecule gains 0.4 eV less than a lone one in r²SCAN+rVV10. Any one molecule's loss can relieve that, so a fast loss may only thin the layer."]}}}}, "precursor_on_a_full_layer": {"W(110)": {"note": "These take the layer as given, though r²SCAN+rVV10 doesn't show it to stay at 150 or 250 or 350 °C.", "cell": "1.48 nm², with 324 atoms in the slab and its layer, 2×2 k-points and a cutoff of 540 eV", "whole_molecule": {"held_by": "no bond or hydrogen bond, going by distances", "shortest_distances_Å": {"its Hf to an inhibitor's H": 3.17}, "height_of_its_Hf_above_the_undisturbed_layer's_highest_heavy_atom_Å": 1.5, "bader_charge_of_the_bound_molecule_e": -0.1, "binding_energy_eV": {"r²SCAN+rVV10": -0.47, "rev-vdW-DF2": -0.44, "optB88-vdW": -0.65, "spread": "0.21 eV (45%)"}, "vibrations": "estimated", "desorption": {"log10_rate_constant_per_second": {"r²SCAN+rVV10": [12.2, "at once", "at once"], "rev-vdW-DF2": [12.6, "at once", "at once"], "optB88-vdW": [10.0, 11.3, 12.1], "spread": [2.6, null, null]}}}}, "SiO₂": {"cell": "1.45 nm², with 269 atoms in the slab and its layer, 1×1 k-points and a cutoff of 540 eV", "not_searched": ["The layer leaves no site for exchange of its Cl with the face's O–H."], "whole_molecule": {"held_by": "no bond or hydrogen bond, going by distances", "shortest_distances_Å": {"its Hf to an inhibitor's H": 3.37}, "height_of_its_Hf_above_the_undisturbed_layer's_highest_heavy_atom_Å": 0.6, "bader_charge_of_the_bound_molecule_e": 0.01, "binding_energy_eV": {"r²SCAN+rVV10": -0.49, "rev-vdW-DF2": -0.43, "optB88-vdW": -0.64, "HSE06-D3(BJ)": -0.58, "ωB97M-V": -0.55, "spread": "0.21 eV (43%)"}, "vibrations": "estimated", "desorption": {"log10_prefactor_per_second_at_250_C": 16.5, "log10_rate_constant_per_second": {"r²SCAN+rVV10": [12.0, 12.9, "at once"], "rev-vdW-DF2": [12.7, "at once", "at once"], "optB88-vdW": [10.2, 11.4, 12.2], "HSE06-D3(BJ)": [10.9, 12.0, 12.7], "ωB97M-V": [11.3, 12.3, 12.9], "spread": [2.5, null, null]}}}}}, "precursor_on_a_layer_with_one_molecule_missing": {"W(110)": "Its search failed, or found no lasting reaction though the full layer's did, so no value is given."}, "comparison": {"about": "These are calculated steps on ideal slabs, and no forecast of whether or where a film grows, even where the methods agree. A rule that we built on such steps called 22 of 50 published cases of selective deposition rightly (44%), where always saying “no selectivity” gets 25. What follows comes from the same states as the rates above. The precursor's uptake is how often an empty site gains it for at least a second. Where the bound molecule stays that long, every collision is assumed to count, less any that a calculated saddle before that state turns back. Otherwise it's the collisions times the chance of its likeliest reaction that leaves its central atom there. It has a range where a product can fall back or carry that atom off, or where the whole molecule, if it ignored its neighbours, would fill most sites but leaves within a second, as the further step that uses that state up takes a second or no time. Where r²SCAN+rVV10 has a by-product leave within that second, its calculated exit is the further step, and gives no range. By our own criterion the inhibitor stays where a lone molecule takes the layer's form within 100 s at 100 Pa, and then can't return to the gas within a second. A form that loses an H to a metal, or an acidic one to a bare metallic nitride's N or a metal's adsorbed O (whose hop to the metal is assumed), stays instead unless it's over 0.2 eV uphill in free energy, with that H adsorbed or gone as H₂ at 0.1 Pa, and always where we lack the H's energy. The layer is then taken to be complete, unless heat removes one of its molecules, or takes one over the top of a scission on a metal (other than a β hydrogen's), within a second, which may only thin it, and the precursor then has no rate. Nor has it where a form that wouldn't last crosses such a top, or loses one of two fragments other than H, sooner than it returns to the gas. Otherwise, where no form stays the surface is taken to be clean, though a few molecules may still break there, and where only another form does, whose layer wasn't calculated, the precursor has no rate. A layer is full by our own cut-off on what a further molecule gains, and a missing molecule's site is as it was before the inhibitor came. Further bonds, cross-links and reactions of a molecule's leftover ligands are left out, and only a few sorts of loss were searched. A form that has given off a by-product is assumed not to return, though on a hydroxylated oxide it might, by taking a neighbouring OH's proton.", "the_inhibitor's_fate": {"W(110)": {"note": "These leave out a possible way of decomposing, which wasn't searched.", "r²SCAN+rVV10": ["thins or decomposes", "thins or decomposes", "thins or decomposes"], "rev-vdW-DF2": ["thins or decomposes", "thins or decomposes", "thins or decomposes"], "optB88-vdW": ["thins or decomposes", "thins or decomposes", "thins or decomposes"]}, "SiO₂": {"note": "These leave out its decomposition, which has no calculated rate.", "r²SCAN+rVV10": ["stays", "stays", "stays"], "rev-vdW-DF2": ["stays", "stays", "stays"], "optB88-vdW": ["stays", "stays", "stays"], "ωB97M-V": ["stays", "stays", "stays"]}}, "log10_of_the_precursor's_uptake_on_W(110)_over_that_on_SiO₂": {"without the inhibitor": {"r²SCAN+rVV10": [0.0, 0.0, 0.0], "rev-vdW-DF2": [0.1, 0.4, 1.0], "optB88-vdW": [0.0, 0.0, 0.1], "spread": [0.1, 0.4, 1.0]}}, "at_250_C": {"the inhibitor": "By r²SCAN+rVV10, on W(110) the inhibitor thins or decomposes, and on SiO₂ it stays. On W(110) heat breaks up a better-held molecule of the layer in very roughly 10^-4 s (C₈H₁₈O₃P* → C₈H₁₈O₂P* + O*, -0.3 eV), though its fragments may rejoin. What that leaves can differ from the calculated gap. On SiO₂ H₂O removes a better-held molecule of the layer in very roughly 10^-2 s (C₈H₁₈O₃P* + H₂O → OctPO₃H₂ + OH*, +1.1 eV), which may only thin it, as it's crowded. What that leaves can differ from the calculated gap. On SiO₂ no rate is given for the layer's loss by heat.", "without the inhibitor": "By r²SCAN+rVV10, on W(110) the precursor binds by 3.1 eV and stays, and is assumed to be taken up at every collision, which is an upper limit, as any barrier on its way in is left out. On SiO₂ the precursor is taken up by reacting (O–H* + HfCl₄ → O–HfCl₃* + HCl), at about 10^4 s⁻¹. Its calculated uptake is within tenfold on the two by all 3 methods. It's over 1 s⁻¹ on both by all 3 methods."}}}